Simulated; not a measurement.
{"formula": "Rb2RuCl4F2", "space_group": "C2/m", "property": "magnetic ground state among collinear orders", "method": {"name": "r²SCAN+rVV10", "program": "dft", "known_error": "On insulators without a U in our tests, it told rightly whether a magnet has a net moment or is an antiferromagnet in 124 of 135, missed measured ordered moments by 0.4 μB on average, and gave an order to 9 of 22 that really have none. Its competing phases and elements may have used any of our builds. Put on one zero, their energies agreed within 0.13 meV per atom in nine of ten, but about one magnetic run in fifty ended in another state."}, "notes": ["The moments are spins alone, and a site's is that within a sphere whose radius is about 0.4 of its atom's shortest bond. That holds only a third to three quarters of a 4d or 5d ion's spin.", "Without a U, the gap in r²SCAN+rVV10 of a compound with moments on an open d shell can be several times too narrow."], "caution": "Some of these results are doubtful; see the notes after them.", "structure": {"cell": {"a": 9.077, "b": 9.842, "c": 6.664, "beta": 132.64}, "sites": [["Rb", "4g", 0, 0.2161, 0], ["Ru", "2c", 0, 0, 0.5], ["Cl", "4h", 0, 0.239, 0.5], ["Cl", "4i", 0.2808, 0, 0.9714], ["F", "4i", 0.1638, 0, 0.419]], "relaxed_in": "r²SCAN+rVV10", "starting_structure": "a calculated one, made by putting other elements into a structure from the Materials Project or the Crystallography Open Database and relaxing it with the learned potential PET-OMat"}, "values": {"magnetic_order": "antiferromagnetic", "kind_of_order_is_decided_in_this_method": true, "net_moment_μB_per_formula_unit": 0.0, "site_moments_μB": {"Ru": [1.14, -1.14], "F": [0.12, -0.12]}, "list_of_orders": [{"order": "the ground state's order (spins opposed in all of the Ru–Ru pairs at 6.66 Å, all at 6.70 Å and none at 6.95 Å)", "energy_meV_per_magnetic_atom": -2.1}, {"order": "spins opposed in none of the Ru–Ru pairs at 6.66 Å, 2/3 at 6.70 Å and half at 6.95 Å", "energy_meV_per_magnetic_atom": -1.4}, {"order": "spins opposed in all of the Ru–Ru pairs at 6.66 Å, 1/3 at 6.70 Å and all at 6.95 Å", "energy_meV_per_magnetic_atom": -1.1}, {"order": "spins opposed in none of the Ru–Ru pairs at 6.66 Å, 2/3 at 6.70 Å and all at 6.95 Å", "energy_meV_per_magnetic_atom": -0.8}, {"order": "parallel spins", "energy_meV_per_magnetic_atom": 0}]}, "ground_state": {"method": "r²SCAN+rVV10", "program": "dft", "energy_above_hull_meV_per_atom": 8}, "notes_on_the_results": {"notes": ["By their coarse meshes of k-points, the list's energies can be several meV off.", "Spins are opposed in all of the Ru–Ru pairs at 6.66 Å and in all at 6.70 Å. With its spins parallel, the net moment is 2.00 μB per formula unit, which counts the spin outside the spheres too.", "This is the lowest state found from seven collinear starts. The list's distances and energies, per Ru, are from rougher runs with fewer k-points, on the structure relaxed from parallel spins. With the full k-points, and relaxed only where that promised a gain, this state lies 2.1 meV per Ru below parallel spins. Relaxing this order promised next to no gain, so its structure is the one to which the parallel start relaxed. The list leaves out further states, from −0.6 up.", "The ground state leaves out spin–orbit coupling, which is strong on Ru, and can change or remove the moments, and with them the order and any gap."]}}